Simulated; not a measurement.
{"formula": "Zr5PdIn4", "space_group": "P4/mmm", "property": "optical response and colour of a metal", "method": {"name": "r²SCAN", "program": "dft", "known_error": "In our tests on 21 metals, its reflectance near 633 nm missed the measured one by 4 percentage points in the median, but by 19 to 28 in copper, TiN and AuAl₂, and in an earlier test by 38 in VN."}, "notes": ["The spectrum is that of independent particles, without local fields or spin–orbit coupling. The free electrons' damping isn't calculated, but taken as 0.1 eV. The transitions between bands are smeared by 0.1 eV, and their lifetimes, which would smooth peaks and dips, are left out.", "A reflectance is a flat surface's at normal incidence, and the colour is that of its mirror reflection in daylight. They and ε are means over polarisations. The film is free-standing and has that mean ε, and the sunlight is AM1.5G. The sphere is far smaller than the wavelength, and a value for a range is a mean over photon energy.", "The lowest plasmon is taken as the first energy at which ε₁ rises through zero with an ε₂ under 2, or under 5 if that zero is sharp. The strongest peak of energy loss can lie far higher. Over 8 eV ε₁ often grazes zero, so the plasmon can be many eV wide, and another zero could have counted. Its energy hasn't been tested against measurement."], "values": {"unscreened_plasma_energy_of_free_electrons_eV": 4.18, "least_unscreened_plasma_energy_over_polarisations_eV": 3.11, "polarisation_of_plasmon_and_onset": "across c", "lowest_plasmon_eV": 14.06, "interband_onset_eV": null, "reflectance_percent": {"450 nm": 45, "550 nm": 48, "633 nm": 48, "650 nm": 48}, "permittivity_at_633_nm": {"ε1": 2.8, "ε2": 16}, "interband_ε2": {"0.5 eV": 62, "0.75 eV": 40, "1 eV": 31, "1.25 eV": 22, "1.5 eV": 17, "2 eV": 16, "3 eV": 14, "5 eV": 12}, "colour_CIELAB": {"L*": 74, "a*": 0, "b*": 3, "C*": 3}, "sunlight_absorbed_by_an_opaque_piece_percent": 45, "daylight_through_a_10_nm_film_percent": 28, "width_of_hyperbolic_range_eV": 0.0, "absorption_of_a_small_sphere_in_water_um2_per_um3": {"400 to 700 nm": 15, "700 to 1350 nm": 6.8}, "mean_interband_ε2_from_800_to_2500_nm": 32}, "structure": {"cell": {"a": 3.138, "c": 21.52}, "sites": [["Zr", "1a", 0, 0, 0], ["Zr", "2g", 0, 0, 0.2071], ["Zr", "2g", 0, 0, 0.4132], ["Pd", "1d", 0.5, 0.5, 0.5], ["In", "2h", 0.5, 0.5, 0.1035], ["In", "2h", 0.5, 0.5, 0.3102]], "relaxed_in": "r²SCAN", "starting_structure": "a calculated one from the Alexandria database"}, "ground_state": {"method": "r²SCAN", "program": "dft", "energy_above_hull_meV_per_atom": 30, "magnetic_order": "none"}, "notes_on_the_results": {"notes": ["The free electrons' plasma energy is 4.18 eV (4.6 across c and 3.1 along c). The plasmon is given for light polarised across c, where the crystal conducts best. That polarisation's ε₁ first rises through zero at 1.71 eV, but with an ε₂ of 17 that is too damped to count as a plasmon. The lowest zero that is sharp, or has little loss, is the plasmon at 14.06 eV.", "For light polarised across c, the ε₂ of the transitions between bands is already over 1 at 0.3 eV, the lowest energy that is looked at, so no onset is given. A clear window, in which it stays under 1 just above the plasmon, is looked for only where the plasmon lies under 5 eV.", "The absorption of a small sphere of it in water has no strong, clear peak between 0.5 and 5 eV, but rises to 39 μm² per μm³ by 5 eV. The sphere's plasmon needs ε₁ near −3.5 and a small ε₂.", "From 3.73 eV to 4.47 eV, ε₁ is negative for one polarisation and positive for another, and that is the widest of several such stretches. But to count as hyperbolic it has to be larger in size than ε₂ in both, and no such range is 0.05 eV wide. Within that stretch it comes nearest at 4.04 eV, where ε is −2.3 + 13i across c and 2.2 + 10i along c."]}, "run_times": {"this_property": ["r²SCAN single point with independent-particle optics (10 atoms, 288 k-points, 144-point k-mesh for the optics, 158 bands, k·p interpolation between the k-points): 2.0 min on 4 vCPUs (AMD EPYC)."]}}